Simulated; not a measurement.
{"formula": "GdRuB2", "space_group": "Pnma", "property": "magnetic moments under pressure", "method": {"name": "r²SCAN, from cells of slightly less and more volume with the shape and atoms relaxed, at 0 K", "program": "dft", "known_error": "In our tests of r²SCAN on three strongly magnetic metals, the net moment's fall with pressure was within 12% of the measured one in two of them, but three times too small in YFe₂, and in 29 crystals whose d ln m/d ln V was 1 or more, another meta-GGA found no magnetic order in half, and typically differed by a factor of two in the rest."}, "notes": ["The remaining notes are on the crystal's structure and ground state.", "r²SCAN can give a metal moments that are too large, or that the real one lacks, and can choose the wrong order."], "structure": {"cell": {"a": 5.913, "b": 5.338, "c": 6.404}, "sites": [["Gd", "4c", 0.0089, 0.25, 0.1607], ["Ru", "4c", 0.1852, 0.25, 0.6857], ["B", "8d", 0.126, 0.5856, 0.4606]], "relaxed_in": "r²SCAN", "starting_structure": "a calculated one from the Open Quantum Materials Database"}, "values": {"log_moment_slope_with_log_volume": 0.3, "hydrostatic_bulk_modulus_GPa": 182}, "ground_state": {"method": "r²SCAN", "program": "dft", "energy_above_hull_meV_per_atom": 11, "magnetic_order": "ferromagnetic"}, "notes_on_the_results": {"notes": ["With 2% less and more volume (steps of 0.02 in ln V), and the shape and atoms relaxed, in the same magnetic order, the pressure changes by +3.81 and −3.47 GPa, which is a bulk modulus of 182 GPa. Each 1% of volume changes a by 0.38%, b by 0.30% and c by 0.32%.", "The integral of the spin density's size, which is 1.94 μB per atom, changes by −0.57% when squeezed and by +0.64% when stretched, so d ln m/d ln V is 0.30. The net moment changes by +0.032 and −0.037 μB per formula unit."]}, "run_times": {"this_property": ["r²SCAN relaxation in a fixed cell, 6 runs (16 atoms, 448 k-points, spin-polarised): from 41 s (2 steps) to 78 s (5 steps) on 16 vCPUs (AMD EPYC), summing to 5.4 min."]}}